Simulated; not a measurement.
{"formula": "Cs2CeS3", "space_group": "Cmcm", "property": "relaxed structure and formation energy", "method": {"name": "r²SCAN+rVV10", "program": "dft", "known_error": "On compounds with a large volume per atom in our tests, it missed measured formation enthalpies by 0.06 eV per atom and volumes by 1.7% on average."}, "notes": ["A learned potential took the relaxation's first steps, and DFT finished it. No distortion of lower symmetry was looked for, except any that an order of spins or orbitals brings, so the crystal may be unstable against one.", "The hull is built from a list of measured and predicted phases of these elements, in the same method. Most of those were relaxed by a learned potential and then loosely by DFT, which in a few left the potential's cell as it was.", "A label such as S1 counts that element's sites, in the structure's order.", "The formation energy is relative to bcc Cs, fcc Ce and orthorhombic S₈.", "Our list of phases has no other structure of this formula, so none was compared.", "r²SCAN leaves the 4f electron of trivalent Ce at the Fermi level, which can make an insulator a metal. A partly filled 4f shell has several states in r²SCAN, and a calculation can end in one that is up to 0.1 eV per atom above the lowest.", "The gap in r²SCAN+rVV10 is typically 20 to 30% too narrow, by our tests."], "caution": "Some of these results are doubtful; see the notes after them.", "structure": {"cell": {"a": 12.908, "b": 9.283, "c": 7.364}, "sites": [["Cs", "8g", 0.1588, 0.1608, 0.25], ["Ce", "4c", 0, 0.5895, 0.25], ["S", "4c", 0, 0.8598, 0.25], ["S", "8e", 0.3619, 0, 0]], "relaxed_in": "r²SCAN+rVV10", "before_relaxation": {"source": "a calculated one from the Alexandria database", "space_group": "Cmcm", "cell": {"a": 13.321, "b": 9.292, "c": 7.491}, "sites": [["Cs", "8g", 0.162, 0.1562, 0.25], ["Ce", "4c", 0, 0.5887, 0.25], ["S", "4c", 0, 0.8602, 0.25], ["S", "8e", 0.3662, 0, 0]]}}, "values": {"formation_energy_eV_per_atom": -1.743, "energy_above_hull_meV_per_atom": 65, "cohesive_energy_eV_per_atom": 4.27, "band_gap_eV": 1.39, "gap_is_direct": false, "least_direct_gap_eV": 1.41, "density_g_per_cm3": 3.78, "volume_Å3_per_atom": 36.77, "magnetic_order": "none", "dimensions_of_bonding": 3, "is_polar": false, "nearest_neighbours_Å": {"Ce–S": 2.51, "Cs–S": 3.47}, "neighbours": {"Cs": "7 S (5 at 3.47 to 3.66 and 2 at 4.22 Å) and 1 Cs at 4.10 Å [1 more S at 4.78 Å]", "Ce": "5 S (1 at 2.51 and 4 at 2.69 Å) [CeS₅ square pyramid]", "S1": "1 Ce at 2.51 Å and 6 Cs (2 at 3.47 and 4 at 4.22 Å)", "S2": "2 Ce at 2.69 Å (97° apart) and 4 Cs (2 at 3.53 and 2 at 3.66 Å)"}, "lowest_mixture_of_other_formulas": [{"formula": "CsCeS2", "space_group": "P6_3/mmc", "share_of_atoms": 0.667, "formation_energy_eV_per_atom": -2.132, "structure_is_by_analogy": true}, {"formula": "Cs2S2", "space_group": "Pbam", "share_of_atoms": 0.333, "formation_energy_eV_per_atom": -1.16, "structure_is_by_analogy": true}], "energy_above_that_mixture_meV_per_atom": 65}, "notes_on_the_results": {"notes": ["Through its 5 S, Ce shares edges with 2 Ce. That count leaves out Cs.", "The Cs₂S₂ in the mixture lies 13 meV per atom below a measured form, which is in space group Immm (COD 1529661).", "The relaxed crystal is itself among the listed phases, one from Alexandria.", "No moments survive from a start with parallel spins.", "The band gap is indirect, from the zone-boundary point k = (1, 0, 0) to the zone-boundary point k = (0.5, 0.5, 0.5). The least direct gap lies at the zone-boundary point k = (1, 0, 0). Here k is in the reciprocal axes of the conventional cell.", "Its Ce comes out tetravalent, with no moment, which is doubtful in a compound without N, O, F or Cl: in our tests Ce was trivalent in all 30 such compounds that had a gap and a measured structure, though most of their formulas ask for that. So the real crystal, if it exists, may have moments on Ce, and then a narrower gap or none, whatever the method's usual error."]}, "run_times": {"relaxation_and_ground_state": ["The learned potential PET-MAD, first guess at the structure, which DFT may not use (12 atoms): 10 s on 4 vCPUs (Intel Xeon).", "r²SCAN+rVV10 single point (12 atoms, 3×3×3 k-mesh, spin-polarised): 87 s on 4 vCPUs (AMD EPYC).", "r²SCAN+rVV10 relaxation, 2 runs (12 atoms): 81 s (105 k-points, 2 steps) and 2.2 min (3×3×3 k-mesh, 7 steps) on 4 vCPUs (Intel Xeon 6975P-C).", "r²SCAN+rVV10 single point with band energies, 2 runs (12 atoms, 3×3×3 k-mesh): 29 s (bands at 30 k-points) and 81 s (bands at 58 k-points) on 4 vCPUs (Intel Xeon).", "Together these used 28 vCPU-minutes."]}}